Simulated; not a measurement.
{"formula": "ScN", "space_group": "Fm-3m", "property": "point defect", "of": {"defect": "Zn on Sc's site"}, "method": {"name": "HSE06 supercell at one k-point, with the atoms relaxed from where r²SCAN left them after a search in PBEsol, and corrected for its size, with r²SCAN's changes of energy in a larger supercell of 128 atoms", "program": "VASP 6.6.1, with our DFT code for the band gap and the permittivities, and pydefect 0.10.1 for the correction", "known_error": "Only two deep acceptors' levels were checked, which were 0.06 and 0.13 eV deeper than measured; those tests had no larger supercell and no relaxation in the hybrid."}, "notes": ["Charges from +1 to −1 were calculated, in a supercell of 54 atoms whose images lie 9.5 Å apart. There, at one mean-value k-point, away from Γ, VASP relaxed eight defect structures with PBEsol, and then, with r²SCAN, the best at each charge that the defect held. A relaxation stops, often at its first step in the second functional, once it is predicted to gain under 4 meV more in the first or 8 meV in the second, and that gain is counted. One that runs out of steps may have up to 50 meV left. The size correction (after Kumagai and Oba) uses a static permittivity of 50.", "Only the nearest neighbours are listed, so longer bonds may be left out.", "A shallow level's depth isn't the hybrid's own, since the model takes its mass and permittivity from the study in r²SCAN."], "caution": "Some of these results are doubtful; see the notes after them.", "values": {"host_band_gap_eV": 0.92, "stable_charges": [0, -1], "transition_levels": [{"charges": "0/-1", "above_valence_band_eV": 0.0, "below_conduction_band_eV": 0.92, "kind": "shallow acceptor"}]}, "structure": {"cell": {"a": 4.498}, "sites": [["Sc", "4a", 0, 0, 0], ["N", "4b", 0.5, 0.5, 0.5]], "relaxed_in": "r²SCAN", "starting_structure": "a measured one from the Crystallography Open Database"}, "ground_state": {"method": "r²SCAN", "program": "our DFT code", "energy_above_hull_meV_per_atom": 0, "magnetic_order": "none"}, "notes_on_the_results": {"notes": ["VASP then relaxed the perfect cell and three of the defect's structures in HSE06, on the same lattice. The perfect cell's atoms hardly moved. The valence-band top is the perfect cell's highest level, moved by r²SCAN's step from its k-point to the true top, and the gap of 0.9 eV is HSE06's by our DFT code.", "With r²SCAN, VASP also relaxed the states that are stable or nearly so in a larger supercell, of 128 atoms whose images lie 12.7 Å apart, and corrected them likewise. That changed their energies by −0.09 eV at −1. HSE06 wasn't run in that cell, and its energies at those charges are given the same changes.", "As the Fermi level rises through the gap, the defect's charge goes from 0 to −1. (0/−1) is shallow: no deeper state of its hole was found, and a hydrogen-like model with a calculated band mass of 0.53 free-electron masses binds it by under 0.01 eV. No positive state was found to be stable in the gap.", "Counting from the valence-band top, the study from r²SCAN's energies, in the same gap, has (0/−1) shallow, under 0.01 eV from the valence-band top by a hydrogen-like model.", "At a charge of −1, it has 6 N at 2.29 to 2.33 Å, where Sc had 6 N at 2.25 Å.", "In HSE06 some of the charge is in a band at a charge of 0, so that state is left out.", "The defect's own relaxation in HSE06 gained 0.02 eV at +1 and 0.00 eV at −1.", "These further numbers aren't settled. A state at a charge of 0 isn't counted, since some of the charge is in a band. If it is counted, then by HSE06's own states, at +1, 0 and −1, (0/−1) lies 0.30 eV inside the valence band. The energy of so spread a hole depends on the cell. At its one k-point, the perfect crystal's highest filled level lies 0.51 eV below the valence-band top, and the hole gains up to 0.21 eV by exchange with itself.", "The remaining notes are on the crystal's structure and ground state.", "In r²SCAN, a gap as narrow as this crystal's is often half the real one, or less."]}, "run_times": {"this_property": ["Our DFT code, r²SCAN single point (2 atoms, 7×7×7 k-mesh): 4 s on 4 vCPUs (AMD EPYC).", "Our DFT code, HSE06 single point with band energies (2 atoms, 9×9×9 k-mesh, bands at 1 k-point): 7 s on 16 vCPUs (AMD EPYC).", "Our DFT code, r²SCAN single point with band energies (2 atoms, 9×9×9 k-mesh, bands at 4 k-points): 3 s on 4 vCPUs (AMD EPYC).", "Our DFT code, r²SCAN DFPT Γ-point phonons, permittivity and Born charges with their ground state (2 atoms, 10×10×10 k-mesh, 14×14×14 k-mesh for the density and further k-points of its own for the field's response): 13 s on 4 vCPUs (AMD EPYC).", "pydefect, finite-size charge corrections, 11 runs: 2 to 3 s each on 4 vCPUs (AMD EPYC), summing to 25 s.", "Its runs, timed or not, include those on the perfect crystal, and the semilocal search for the defect's structures."]}}